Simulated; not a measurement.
{"formula": "AuSn", "space_group": "P6_3/mmc", "property": "relaxed structure and ground state", "method": {"name": "LAK", "program": "VASP 6.6.1", "in_general": "The crystal is relaxed with density functional theory in VASP, a plane-wave PAW code, using LAK, a meta-GGA functional, with spin. DFT starts from a learned potential's guess (PET-MAD or PET-OMat) where that lies near the starting structure, and from the starting structure too where the guess goes far. A few collinear magnetic orders are tried wherever a moment survives, and the relaxation keeps the starting symmetry unless such an order lowers it. All this is at 0 K, for perfectly ordered crystals, without zero-point energy, spin–orbit coupling, a Hubbard U or long-range dispersion forces. VASP gives the energies, forces and stresses, and our own optimiser moves the atoms and the cell, with the stress corrected for the finite cutoff."}, "structure": {"cell": {"a": 4.472, "c": 5.817}, "sites": [["Au", "2a", 0, 0, 0], ["Sn", "2c", "1/3", "2/3", 0.25]], "relaxed_in": "LAK", "starting_structure": "a measured one from the Crystallography Open Database", "before_relaxation": {"space_group": "P6_3/mmc", "cell": {"a": 4.323, "c": 5.523}, "sites": [["Au", "2a", 0, 0, 0], ["Sn", "2c", "1/3", "2/3", 0.25]]}}, "values": {"volume_Å3_per_atom": 25.18, "density_g_per_cm3": 10.41, "formation_energy_eV_per_atom": 0.012, "band_gap_eV": 0.0, "magnetic_order": "none"}, "measured": ["Measured at an unlisted temperature: a = 4.323 Å and c = 5.523 Å (Zeitschrift für Physikalische Chemie, Abteilung B: Chemie der Elementarprozesse, Aufbau der Materie 14, 91, 1931; COD 1510301). Cells that old were often given in kX units, and so may be 0.2% too short. The relaxed volume is 12.7% larger."], "notes_on_the_results": {"notes": ["Relaxed AuSn: space group P6_3/mmc, 4 atoms in the primitive cell, 25.18 Å³ per atom, 10.41 g/cm³", "Neighbours: Au has 2 Au at 2.91 Å and 6 Sn at 2.96 Å. Sn has 6 Au at 2.96 Å. The shortest Sn–Sn distance is 3.89 Å.", "Formation energy: 0.012 eV per atom, from fcc Au (space group Fm-3m) and grey Sn (space group Fd-3m).", "Magnetism: no moments. No lower state came from starting with parallel spins.", "Band gap (LAK): none, so it is a metal. The density of states at the Fermi level, averaged over about 0.1 eV, is 0.35 per eV per atom."]}, "run_times": {"this_calculation": ["VASP, LAK single point, 3 runs (4 atoms, light settings): from 46 s (294 k-points) to 1.7 min (294 k-points, spin-polarised) on 4 vCPUs (Intel Xeon), summing to 3.8 min.", "The learned potential PET-OMat, finite-difference Hessian to precondition DFT's relaxation, 2 runs (4 atoms): 8 to 9 s each on 4 vCPUs (Intel Xeon).", "VASP, LAK relaxation (4 atoms, 294 k-points, 4 steps): 3.5 min on 4 vCPUs (Intel Xeon).", "VASP, LAK relaxation (4 atoms, 1,296 k-points, 4 steps): 4.6 min on 16 vCPUs (Intel Xeon).", "VASP, LAK single point with band energies (4 atoms, 567 k-points, bands at 109 k-points): 4.6 min on 4 vCPUs (Intel Xeon).", "Together these used 2.0 vCPU-hours."]}}